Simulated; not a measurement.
{"formula": "NbMoRh6", "space_group": "P4/mmm", "property": "plasma frequency and Fermi velocity", "method": {"name": "r²SCAN", "program": "The DFT code and BoltzTraP2 26.3.1", "known_error": "In our tests on 28 metals, its plasma frequencies missed the measured ones by 13% in the median and were mostly too high, most of all in the magnets Fe and FeSn, at 1.7 and 2.6 times the measured."}, "notes": ["BoltzTraP2 interpolated the bands from 440 irreducible k-points. The sums over the Fermi surface are at 300 K, without spin–orbit coupling. The plasma frequency is Drude's, unscreened. All electrons are taken to have one mean free path λ, which isn't calculated. Correlations that make electrons heavier are left out."], "values": {"plasma_frequency_eV": 5.2, "rms_fermi_velocity_1e5_m_per_s": 5.11, "resistivity_times_mean_free_path_1e-16_ohm_m2": 9.88, "lowest_plasma_frequency_eV": 4.9, "highest_plasma_frequency_eV": 5.35, "resistivity_times_mean_free_path_along_best_axis_1e-16_ohm_m2": 9.41, "resistivity_times_mean_free_path_along_worst_axis_1e-16_ohm_m2": 11.0}, "structure": {"cell": {"a": 5.444, "c": 3.846}, "sites": [["Nb", "1a", 0, 0, 0], ["Mo", "1c", 0.5, 0.5, 0], ["Rh", "2f", 0, 0.5, 0], ["Rh", "4k", 0.2539, 0.2539, 0.5]], "relaxed_in": "r²SCAN", "starting_structure": "a calculated one from the Alexandria database"}, "ground_state": {"method": "r²SCAN", "program": "dft", "energy_above_hull_meV_per_atom": 30, "magnetic_order": "none"}, "notes_on_the_results": {"notes": ["The plasma frequency is 5.35 eV in the ab plane and 4.90 along c, with a root mean square of 5.20. On their own k-mesh, these sums have 0.57 states per eV and atom at the Fermi level.", "The resistivity times λ is 9.41 × 10⁻¹⁶ Ω m² in the ab plane and 11.0 along c, with a harmonic mean of 9.88."]}, "run_times": {"this_property": ["r²SCAN single point with band energies, 2 runs (8 atoms, 350 k-points): 18 s (bands at 80 k-points) and 21 s (bands at 180 k-points) on 4 vCPUs (Intel Xeon).", "r²SCAN single point with band energies, 3 runs (8 atoms, 350 k-points): from 12 s (bands at 440 k-points) to 22 s (bands at 320 k-points) on 16 vCPUs (Intel Xeon), summing to 52 s.", "BoltzTraP2, band interpolation and Boltzmann transport, 3 runs (8 atoms): from 8 s (10 bands, 80 irreducible k-points) to 11 s (11 bands, 440 irreducible k-points) on 4 vCPUs (Intel Xeon), summing to 30 s.", "Together these used 18 vCPU-minutes."]}}